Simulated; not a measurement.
{"formula": "Hf3RhCu2Al3", "space_group": "P-62m", "property": "plasma frequency and Fermi velocity", "method": {"name": "r²SCAN", "program": "The DFT code and BoltzTraP2 26.3.1", "known_error": "In our tests on 28 metals, its plasma frequencies missed the measured ones by 13% in the median and were mostly too high, most of all in the magnets Fe and FeSn, at 1.7 and 2.6 times the measured."}, "notes": ["BoltzTraP2 interpolated the bands from 126 irreducible k-points. The sums over the Fermi surface are at 300 K, without spin–orbit coupling. The plasma frequency is Drude's, unscreened. All electrons are taken to have one mean free path λ, which isn't calculated. Correlations that make electrons heavier are left out."], "values": {"plasma_frequency_eV": 3.33, "rms_fermi_velocity_1e5_m_per_s": 3.49, "resistivity_times_mean_free_path_1e-16_ohm_m2": 16.8, "lowest_plasma_frequency_eV": 2.76, "highest_plasma_frequency_eV": 4.24, "resistivity_times_mean_free_path_along_best_axis_1e-16_ohm_m2": 11.2, "resistivity_times_mean_free_path_along_worst_axis_1e-16_ohm_m2": 22.4}, "structure": {"cell": {"a": 6.478, "c": 4.05}, "sites": [["Hf", "3f", 0.4208, 0, 0], ["Rh", "1a", 0, 0, 0], ["Cu", "2d", "1/3", "2/3", 0.5], ["Al", "3g", 0.7533, 0, 0.5]], "relaxed_in": "r²SCAN", "starting_structure": "a calculated one from the Open Quantum Materials Database"}, "ground_state": {"method": "r²SCAN", "program": "dft", "energy_above_hull_meV_per_atom": 0, "magnetic_order": "none"}, "notes_on_the_results": {"notes": ["The plasma frequency is 2.76 eV in the ab plane and 4.24 along c, with a root mean square of 3.33. On their own k-mesh, these sums have 0.57 states per eV and atom at the Fermi level.", "The resistivity times λ is 22.4 × 10⁻¹⁶ Ω m² in the ab plane and 11.2 along c, with a harmonic mean of 16.8."]}, "run_times": {"this_property": ["r²SCAN single point with band energies, 2 runs (9 atoms, 360 k-points): 25 s (bands at 56 k-points) and 35 s (bands at 126 k-points) on 4 vCPUs (AMD EPYC).", "r²SCAN single point with band energies (9 atoms, 360 k-points, bands at 320 k-points): 20 s on 16 vCPUs (AMD EPYC).", "BoltzTraP2, band interpolation and Boltzmann transport, 2 runs (9 atoms, 6 bands): 5 s (56 irreducible k-points) and 5 s (126 irreducible k-points) on 4 vCPUs (AMD EPYC).", "Together these used 10 vCPU-minutes."]}}